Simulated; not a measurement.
{"step": "CH2NH2* → CH2NH* + H*", "face": "NiSi(111)", "about": "Part of a network of reactions for the thermal atomic layer deposition of NiSi on itself. The slab was cut from the crystal at rev-vdW-DF2's lattice (a = 5.156, b = 3.364, c = 5.600 Å), and is 8.2 Å thick, with its lowest 57% of atoms held and Ni and Si outermost. In rev-vdW-DF2 it had the lowest surface energy, by only 1 to 3%, of 39 endings of 9 low-index faces that aren't polar, each in its smallest cell, at chemical potentials midway between those of the film's equilibria with its two neighbouring solids. In rev-vdW-DF2's tests of this slab with Cl, CO and an adatom, a finer k-mesh than the energies' moved an energy of adsorption by up to 0.01 eV (0.8%), a wider cell (where the site was the same) by 0.009 eV (0.7%), and more held layers by 0.03 eV (2.3%), where the percentages are of those energies' mean size.", "method": "Plane-wave PAW DFT in our DFT code. rev-vdW-DF2 made the structures and vibrations, from starts that learned potentials proposed, and r²SCAN+rVV10, optB88-vdW and RPBE are single points on those structures. optB88-vdW is close kin to rev-vdW-DF2, so their agreement shows little, and RPBE has no dispersion, so it binds large fragments too weakly. A star marks what is adsorbed. Each fragment is alone in its cell on a clean face, where a film that grows is crowded and rough. Energies are electronic, with no zero-point energy unless they say so. The slab is Ni42Si48, with its lowest 51 atoms held, in a cell of 1.16 nm² by 25 Å, with a dipole correction. Its k-mesh is 2×2 shifted for structures and 3×3 shifted for energies, which are extrapolated from a Gaussian smearing of 0.2 eV. Each energy had a search for lower electronic states. rev-vdW-DF2's also tested for a magnet, and the other methods have spin only where it found one. Wavenumbers are with the slab held still, so by the reduced mass the stretch of a bond to one of its atoms is too low, by up to about half where that atom is much the lighter. Reactants and products are each at their lowest found, and apart, from runs that aren't among those timed here. Atoms count as bonded within 1.22 times the sum of their covalent radii plus 0.1 Å, and hollows of different stacking aren't told apart.", "search": "The learned potential PET-MAD began 18 scans and 40 guesses with the bonds half made, and refined the lowest, which it also tried at 24 other places. Another learned potential climbed from 32 copies of the lowest tops. DFT tried 4 of the lowest paths, and a lower one may exist. Moves between sites and conformers are taken to be faster than the step. One calculator jumped between all these structures, which is the likely cause of any warning on its trajectory's energy.", "known_errors": ["Against 15 barriers of small molecules on Ru, Rh, Ir and NiAl, derived from measurements (three are those of functionals that match molecular beams, one of them RPBE), the mean absolute error was 0.41 eV (46% of the mean size) in rev-vdW-DF2, 0.50 (55%) in r²SCAN+rVV10, 0.35 (39%) in optB88-vdW and 0.16 (18%) in RPBE. On average rev-vdW-DF2 put the 7 from the gas 0.56 eV (77%) too low, the 5 splittings on the surface 0.29 eV (31%) too low and the 3 recombinations 0.28 eV (22%) too high. In rev-vdW-DF2, 29 differences between them of over 0.2 eV (0.87 on average) were 58% off, and 86% had the right sign. So rev-vdW-DF2 missed our pass mark (0.2 eV and 25%, with differences under 50% off and 85% right in sign). RPBE met it. Trends between faces are barely tested. No measured case had a halogen, a precursor or a large ligand, or was on Mo or a silicide.", "A random 162 steps were searched again on PET-MAD alone, about three times as hard and from another seed. In rev-vdW-DF2 its top was over 0.1 eV lower (about 14% of a typical barrier) in 24, and that much higher in 11. Only 10 of the lower ones were converged saddles that lead to the products, and those were at most 0.5 eV lower.", "As a test of the program alone, VASP made r²SCAN+rVV10 single points on the same structures for 1099 steps of smaller fragments without spin. Its barriers differed from our DFT code's by a mean 0.004 eV (0.6% of their mean size), and by at most 0.03."], "outcome": "The top is a saddle that was converged on DFT's forces, with a negative curvature along its mode. DFT relaxations from its two sides gave the structures before and after it. Those could stop at 0.05 eV/Å, so either may be a shelf and no true minimum.", "top_above_the_reactants_eV": {"rev-vdW-DF2": 0.68, "r²SCAN+rVV10": 0.7, "optB88-vdW": 0.69, "RPBE": 0.79, "range": "0.11 eV, 15% of their mean size (0.02 eV without RPBE)"}, "reaction_energy_eV": {"rev-vdW-DF2": -0.59, "r²SCAN+rVV10": -0.72, "optB88-vdW": -0.6, "RPBE": -0.49, "range": "0.23 eV, 38% of their mean size (0.13 eV without RPBE)", "signs": "agree"}, "rates": {"about": "By transition-state theory, at kT/h over the highest in free energy of the top and the two sides, with no tunnelling, diffusion or count of equivalent paths. Where two fragments meet, a constant is per site, and is to be multiplied by both coverages. The adsorbate's atoms vibrate harmonically on a rigid slab, with imaginary modes and those under 50 cm⁻¹ raised to that, which understates the entropy of what is loosely bound.", "°C": [200, 300, 400], "forward": {"rev-vdW-DF2_zero_point_change_to_the_top_eV": -0.19, "rev-vdW-DF2_prefactor_over_the_top_at_300_°C_per_s": "3.3e+12", "log10_rate_constant_per_s": {"rev-vdW-DF2": [7.3, 8.2, 8.9], "r²SCAN+rVV10": [7.1, 8.0, 8.7], "optB88-vdW": [7.2, 8.2, 8.8], "RPBE": [6.1, 7.3, 8.1], "range": [1.2, 0.9, 0.8], "range_without_RPBE": [0.2, 0.2, 0.2]}}, "backward": {"rev-vdW-DF2_zero_point_change_to_the_top_eV": -0.06, "rev-vdW-DF2_prefactor_over_the_top_at_300_°C_per_s": "8.2e+12", "log10_rate_constant_per_s": {"rev-vdW-DF2": [0.0, 2.3, 3.9], "r²SCAN+rVV10": [-1.7, 0.9, 2.7], "optB88-vdW": [-0.3, 2.1, 3.7], "RPBE": [-0.1, 2.2, 3.8], "range": [1.7, 1.4, 1.2], "range_without_RPBE": [1.7, 1.4, 1.2]}}}, "in_rev-vdW-DF2": {"apart": {"CH2NH2*": "C to 1 Si; N to 1 Si", "CH2NH*": "C to 1 Si; N to 2 Si", "H*": "H to 1 Si"}, "along_the_path": {"before": {"eV_against_the_top_on_the_structures_mesh": -0.51, "parting_N4–H5_Å": 1.04, "bonded": "C to 1 Si; N to 1 Si"}, "top": {"eV_against_the_top_on_the_structures_mesh": 0.0, "parting_N4–H5_Å": 1.46, "bonded": "C to 1 Si; N to 1 Si; H to 1 Si"}, "after": {"eV_against_the_top_on_the_structures_mesh": -0.7, "parting_N4–H5_Å": 2.83, "bonded": "C to 1 Si; N to 1 Si; H to 1 Si"}}, "at_the_top": {"bonds_to_the_slab_Å": {"C1–Si(s)": [1.95], "N4–Si(s)": [1.84], "H5–Si(s)": [1.71]}, "own_bonds_Å": {"C1–H2": 1.1, "C1–H3": 1.1, "C1–N4": 1.47, "N4–H6": 1.03}, "bader_charge_e": -1.21, "bader_charges_e": {"C1": -0.31, "H2": 0.03, "H3": 0.03, "N4": -1.28, "H5": -0.06, "H6": 0.38}, "work_function_eV": {"clean": 4.92, "with_it": 4.38}, "largest_move_of_a_slab_atom_Å": 0.37, "wavenumbers_cm-1": "1217i 196 265 369 479 561 683 724 979 995 1085 1138 1249 1266 1403 2918 2977 3355", "structure_Å": "C1 0.00 0.00 1.53; H2 0.80 -0.14 2.27; H3 -0.88 -0.60 1.83; N4 -0.34 1.43 1.41; H5 1.00 2.01 1.28; H6 -0.78 1.84 2.24; Si(s) 0.65 -0.58 -0.21; Si(s) -1.07 1.82 -0.23; Si(s) 2.16 2.33 0.06"}}, "run_times": ["a search for a fragment's poses with the learned potential PET-MAD (96 atoms): 238 s on 16 vCPUs (AMD EPYC).", "a search for a step's saddles with the learned potential PET-MAD (96 atoms): 941 s on 16 vCPUs (AMD EPYC).", "rev-vdW-DF2 search for a saddle and its ends in our DFT code, with the learned potential PET-MAD choosing the steps, 2 runs (96 atoms): 494 to 868 s each on 16 vCPUs (AMD EPYC).", "rev-vdW-DF2 relaxation of a slab in our DFT code (90 atoms): 40 s on 16 vCPUs (AMD EPYC).", "rev-vdW-DF2 single point on a slab in our DFT code, with a search for lower electronic states, 3 runs (90 to 96 atoms): 27 to 330 s each on 16 vCPUs (AMD EPYC).", "r²SCAN+rVV10 single point on a slab in our DFT code, with a search for lower electronic states, 2 runs (90 to 96 atoms): 126 to 231 s each on 16 vCPUs (AMD EPYC).", "optB88-vdW single point on a slab in our DFT code, with a search for lower electronic states, 2 runs (90 to 96 atoms): 44 to 71 s each on 16 vCPUs (AMD EPYC).", "RPBE single point on a slab in our DFT code, with a search for lower electronic states, 2 runs (90 to 96 atoms): 29 to 69 s each on 16 vCPUs (AMD EPYC).", "searches for saddles and their ends with a learned potential, and not DFT (96 atoms): 18 s on one shared H100.", "rev-vdW-DF2 force constants of an adsorbate by finite differences in our DFT code (96 atoms): 826 s on 16 vCPUs (AMD EPYC)."]}